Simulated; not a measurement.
{"formula": "Ni5GaAl2", "space_group": "Cmmm", "property": "electric field gradients and quadrupole couplings", "method": {"name": "r²SCAN", "program": "our DFT code", "known_error": "In our tests on 74 crystals, 83 quadrupole couplings of various elements lay typically 10% from the measured ones, and within 25% four times in five, though small ones can be far off."}, "notes": ["The gradients are for atoms at rest. Vzz is the tensor's principal value of largest size. A coupling is the size of eQVzz/h, for the isotope's tabulated quadrupole moment Q (Stone, IAEA, INDC(NDS)-0833, 2021). A site's number counts its element's sites in the structure's order."], "caution": "Some of these results are doubtful; see the notes after them.", "values": {"sites": {"Ni1": {"Vzz_1e21_V_per_m2": 3.02, "asymmetry": 0.29, "isotope": "61Ni", "quadrupole_coupling_size_MHz": 11.8, "highest_NQR_line_MHz": 6.0}, "Ni2": {"Vzz_1e21_V_per_m2": -3.63, "asymmetry": 0.4, "isotope": "61Ni", "quadrupole_coupling_size_MHz": 14.2, "highest_NQR_line_MHz": 7.29}, "Ni3": {"Vzz_1e21_V_per_m2": -1.89, "asymmetry": 0.21, "isotope": "61Ni", "quadrupole_coupling_size_MHz": 7.4, "highest_NQR_line_MHz": 3.73}, "Ga": {"Vzz_1e21_V_per_m2": 5.07, "asymmetry": 0.08, "isotope": "69Ga", "quadrupole_coupling_size_MHz": 20.9, "highest_NQR_line_MHz": 10.5}, "Al": {"Vzz_1e21_V_per_m2": 0.49, "asymmetry": 0.16, "Vzz_axis": "along b", "isotope": "27Al", "quadrupole_coupling_size_MHz": 1.75, "highest_NQR_line_MHz": 0.522}}}, "structure": {"cell": {"a": 6.645, "b": 7.404, "c": 3.698}, "sites": [["Ni", "2a", 0, 0, 0], ["Ni", "4e", 0.25, 0.25, 0], ["Ni", "4h", 0.2738, 0, 0.5], ["Ga", "2b", 0.5, 0, 0], ["Al", "4j", 0, 0.2203, 0.5]], "relaxed_in": "r²SCAN", "starting_structure": "a calculated one from the Open Quantum Materials Database"}, "ground_state": {"method": "r²SCAN", "program": "our DFT code", "energy_above_hull_meV_per_atom": 0, "magnetic_order": "none"}, "notes_on_the_results": {"notes": ["By Löwdin's projections, Al's p orbital along the axis of Vzz holds 0.79 electrons, and the two across it 0.83 each on average. These counts move charge from anions to cations, so they compare only between sites with like neighbours, and to about 0.03 electron. In our tests an imbalance of under 0.2 electron followed the gradient poorly.", "The gradient at Ni1, Ni2 and Ni3 is less sure than the known error says. In our repeats of gradients over 0.3 × 10²¹ V/m² that passed our other checks, our DFT code's and VASP's sizes differed by over a quarter at 17 of 48 sites of Ni and 12 of 44 of Ir, against 4% of all others.", "At Ni1, Ni2, Ni3 and Ga, a coarser mesh of k-points may change the gradient by up to a quarter, or by 0.04 × 10²¹ V/m² where it is small."]}, "run_times": {"this_property": ["Our DFT code, r²SCAN single point with electric field gradients, 2 runs (8 atoms): 16 s (2,016 k-points) and 29 s (4,312 k-points) on 16 vCPUs (AMD EPYC).", "Our DFT code, r²SCAN single point (8 atoms, 1,000 k-points): 41 s on 4 vCPUs (AMD EPYC).", "Together these used 15 vCPU-minutes."]}}